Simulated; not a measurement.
{"formula": "Hg2SnBr6", "space_group": "P-1", "property": "band gap", "method": {"name": "HSE06, without phonons or spin–orbit coupling, but for the values that name the coupling", "program": "dft", "known_error": "In our tests on 31 oxides and halides of Zn, Cd, Ga, In, Ge, Sn or Sb, HSE06's gap was nearly always narrower than the measured one, by 0.55 eV on average."}, "notes": ["HSE06's band edges were sought on its k-mesh, at points where the ground state's bands lie at or near their edges, and where its own levels pointed to a narrower gap. So a place that symmetry doesn't fix is usually taken from those bands, and is only rough.", "The change that spin–orbit coupling makes to the gap is from HSE06 made self-consistent with it.", "Coordinates of k are in the reciprocal axes of the conventional cell."], "values": {"band_gap_eV": 2.39, "gap_type": "indirect", "valence_top_at": "near k = (0.15, 0.54, 0.43)", "conduction_bottom_at": "zone-boundary point k = (0, 0, 0.5)", "least_direct_gap_eV": 2.62, "least_direct_gap_at": "near k = (0.17, 0.21, −0.14)", "band_gap_with_spin_orbit_eV": 2.37, "least_direct_gap_with_spin_orbit_eV": 2.6}, "structure": {"cell": {"a": 4.136, "b": 7.145, "c": 10.168, "alpha": 76.81, "beta": 90.25, "gamma": 84.84}, "sites": [["Hg", "2i", 0.334, 0.4092, 0.3362], ["Sn", "1a", 0, 0, 0], ["Br", "2i", 0.0787, 0.4067, 0.8397], ["Br", "2i", 0.2353, 0.7529, 0.4909], ["Br", "2i", 0.4868, 0.1057, 0.1748]], "relaxed_in": "r²SCAN+rVV10", "starting_structure": "a calculated one from the Alexandria database"}, "ground_state": {"method": "r²SCAN+rVV10", "program": "dft", "energy_above_hull_meV_per_atom": 41, "band_gap_eV": 1.82, "band_gap_with_spin_orbit_eV": 1.8, "magnetic_order": "none"}, "run_times": {"this_property": ["HSE06 single point with band energies, 2 runs (9 atoms): 23 s (18 k-points, bands at 3 k-points) and 33 s (36 k-points, bands at 7 k-points) on 16 vCPUs (Intel Xeon).", "HSE06+SOC single point with band energies (9 atoms, 18 k-points, bands at 3 k-points): 2.1 min on 16 vCPUs (Intel Xeon).", "Together these used 49 vCPU-minutes."]}}